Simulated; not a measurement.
{"formula": "Mn2B", "space_group": "I4/mcm", "property": "orbital make-up of the electronic states", "method": {"name": "r²SCAN, with Löwdin's projections of the states", "program": "our DFT code", "known_error": "In our tests on 61 crystals, our DFT code and VASP agreed within 0.05 eV on a centre and 1 point on a share nine times in ten, but another choice of orbitals often changes a share by 10 to 60% of itself, and typically moves a centre by 0.1 eV, or by 0.3 for an early metal's d and 0.7 for a metal's p."}, "notes": ["Our DFT code projects the states on free atoms' orbitals, made orthogonal by Löwdin's method, and our own script averages over energy, so counts and shares are approximate.", "A shell's centre is the mean energy of the middle 80% of its filled states, over all its element's atoms, and its marks are the means around their 10% and 90% points. Its count includes its share of the bonds, so a formally empty shell has one too.", "Energies are from the Fermi level, and states are counted down to −12 eV, or −17 for B 2p. A shell may have gaps between its marks, so its centre is a mean and needn't be a level. Weight in a distant band can pull a mark far out, and the centre too.", "Densities of states are of both spins, and are converged to about 5%, except beside narrow peaks and in dips. Those at the Fermi level are averaged over about 0.1 eV, so beside a steep edge they take in its tail.", "The rest of the states lies in shells that aren't named, such as most elements' outer s, or in no orbital, as between the atoms. Most metals' empty p shells aren't projected on, so their neighbours' counts and shares take in part of that weight.", "The remaining notes are on the crystal's structure and ground state.", "r²SCAN can give a metal moments that are too large, or that the real one lacks, and can choose the wrong order."], "caution": "The crystal's structure or ground state is in some doubt; see the notes after the results.", "structure": {"cell": {"a": 5.097, "c": 4.229}, "sites": [["Mn", "8h", 0.1625, 0.6625, 0], ["B", "4a", 0, 0, 0.25]], "relaxed_in": "r²SCAN", "starting_structure": "a measured one from the Crystallography Open Database"}, "values": {"filled_shells": {"Mn 3d": {"electrons_per_atom": 5.8, "centre_eV": -2.63, "lower_mark_eV": -5.1, "upper_mark_eV": -0.6}, "B 2p": {"electrons_per_atom": 2.7, "centre_eV": -4.69, "lower_mark_eV": -8.4, "upper_mark_eV": -2.0}}, "states_at_the_fermi_level_per_eV_per_atom": 0.3, "mean_states_per_eV_per_atom_in_ranges_from_the_fermi_level": {"−1.5 to 0 eV": 0.77, "−0.3 to 0 eV": 0.53, "0 to 0.3 eV": 0.22, "0 to 1.5 eV": 0.79}, "shares_at_the_fermi_level_percent": {"Mn 3d": 89, "B 2p": 7, "the rest": 4}, "states_at_the_fermi_level_per_eV_per_atom_of_its_element": {"Mn 3d": 0.4, "B 2p": 0.063}}, "ground_state": {"method": "r²SCAN", "program": "our DFT code", "energy_above_hull_meV_per_atom": 40, "magnetic_order": "ferrimagnetic"}, "notes_on_the_results": {"notes": ["Within 1.5 eV of the Fermi level the density of states, per eV and atom and averaged over about 0.1 eV, is highest (1.62) at the upper end of that range. Within 1.5 eV of the Fermi level it is lowest (0.21) at +0.15 eV.", "The remaining notes are on the crystal's structure and ground state.", "In its magnetic order, a distortion strains the crystal by up to 1.0% and shifts atoms by up to 0.01 Å, which is averaged out in the structure that is given."]}, "run_times": {"this_property": ["Our DFT code, r²SCAN single point with density of states (6 atoms, 11×11×11 k-mesh, 20×20×20 k-mesh for the density of states, spin-polarised): 41 s on 16 vCPUs (AMD EPYC)."]}}